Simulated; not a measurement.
{"formula": "AgI", "space_group": "P6_3mc", "property": "the elastic constants, and the bulk, shear and Young's moduli", "method": {"name": "small strains, starting from the crystal as relaxed in revPBE", "program": "our DFT code", "run_in": "revPBE", "as_run": ["Our DFT code strained the relaxed crystal, in revPBE."], "in_general": "The cell is strained slightly along each independent direction, its atoms are relaxed, and the elastic constants are read from the stresses, in the ground state's own method and magnetic order. The moduli are Hill's means for a dense polycrystal at 0 K. They say how a perfect crystal gives at first, and nothing of when it yields or breaks. Our DFT code, VASP or ABINIT gives the forces and stresses, and our own scripts fit the constants to them. Outside our DFT code they also relax the atoms, and they correct VASP's stress for its cutoff."}, "notes": ["Our DFT code strained the relaxed crystal, in revPBE."], "structure": {"cell": {"a": 4.769, "c": 7.802}, "sites": [["Ag", "2b", "1/3", "2/3", 0], ["I", "2b", "1/3", "2/3", 0.3748]], "relaxed_in": "revPBE", "starting_structure": "a measured one from the Crystallography Open Database"}, "values": {"bulk_modulus_in_GPa": 21, "shear_modulus_in_GPa": 6, "Young's_modulus_in_GPa": 17}, "notes_on_the_results": {"notes": ["Elastic constants in GPa (atoms relaxed under strains of about 1%, x along a and y in the plane of a and b): C₁₁ = 29.3, C₁₂ = 17.9, C₁₃ = 14.8, C₃₃ = 33.4, C₄₄ = 5.2.", "A polycrystal, by Hill's mean: bulk modulus 20.7 GPa, shear modulus 6.0 GPa, Young's modulus 16.5 GPa, Poisson's ratio 0.37."]}, "run_times": {"this_calculation": ["Our DFT code, revPBE relaxation in a fixed cell for the elastic constants, 5 runs (4 atoms, 144 k-points): from 2 s (1 step) to 37 s (3 steps) on 4 vCPUs, summing to 77 s."]}}